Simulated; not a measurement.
{"material": "amorphous Si₆₃Al₃₇ oxide", "family": "silicate glasses and oxynitrides", "design": {"base": "Al", "second": "Si", "second_percent": 63, "third": null, "third_percent": 0, "fourth": null, "fourth_percent": 0, "nitrogen": 0}, "nominal_atomic_percent": {"Al": 13.14, "O": 64.48, "Si": 22.38}, "method": "The learned potential PET-MAD-S 1.6 cooled 6 melts of about 101 atoms (starting temperature 4000 to 4500 K) at 88 to 99 K/ps, with its pressure corrected to DFT's, to 45% of their starting temperature, and then to 300 K in a few ps. r²SCAN+rVV10 then relaxed each glass's atoms and volume at 0 K. Springs kept the hot anions from pairing. So fast a quench leaves more disorder than a real glass has, and the composition may really crystallise or unmix. VASP then calculated the cells in r²SCAN+rVV10 at one k-point, without spin. A cell counts as relaxed if no force is over 0.15 eV/Å. A learned potential proposes how the ions follow a strain or a field, and directions in which it slides are pinned. That can leave one cell's modulus a fifth too high. The moduli are Voigt's averages, an upper bound. Neighbours are counted within 1.32 times the cation's usual distance to its three nearest anions, and their means are over the cations. The mean bond length averages each kind of bond's median. The formation energy is from the elements' crystals and molecules, whose runs had their own cutoff and k-meshes, with no correction. The electrons' responses are plain r²SCAN's. The spectrum is of independent electrons on a finer mesh, with the empty bands raised by HSE06's shift. Tauc's line is fitted where α is 30,000 to 200,000 per cm, and no gap is given where it ends well below the cells' lowest transitions. The index is at 633 nm, from ε∞ in a finite field, with that spectrum's dispersion.", "check_against_measurements": {"summary": "Against measurements on dense films and bulk glasses of oxides and oxynitrides, this method's mean error, and its root-mean-square error in a change, were: density 1% low and 5% (45 cases); Young's modulus 18% low and 21% (29 cases); index 1% high and 3% (34 cases); dielectric constant κ 3% low and 37% (76 cases); Tauc gap 13% low and 23% (31 cases, and 1 with no value). Over amorphous materials of all sorts, they were 1% high and 2% for 50 bond lengths, and 1% high and 13% for 53 coordination numbers. No formation energy or thermal conductivity was compared.", "properties": {"density": {"bar": "met", "least_change_taken_as_resolved": "12%"}, "Young's modulus": {"bar": "missed, with an error in a change of 21% (23% among films), against a bar of 11% and 64% for predicting no change", "least_change_taken_as_resolved": "26%"}, "refractive index": {"bar": "missed, with an error in a change of 4.1% among films, against a bar of 3.5% and 19% for predicting no change", "least_change_taken_as_resolved": "7%"}, "dielectric constant κ": {"bar": "missed, with an error in a change of 37% (45% among films), against a bar of 15% and 90% for predicting no change", "least_change_taken_as_resolved": "57%"}, "Tauc gap": {"bar": "missed, with an error in a change of 23%, against a bar of 9% and 39% for predicting no change", "least_change_taken_as_resolved": "26%"}, "mean bond length": {"bar": "missed, with an error in a change of 2.7% among films, against a bar of 2% and 22% for predicting no change", "least_change_taken_as_resolved": "4%"}, "mean coordination number": {"bar": "missed, with an error in a change of 13% (15% among films), against a bar of 10% and 69% for predicting no change", "least_change_taken_as_resolved": "17%"}}}, "density_g_per_cm3": {"mean": 2.356, "standard_error": 0.043, "cells": 6}, "youngs_modulus_gpa": {"mean": 79.942, "standard_error": 2.622, "cells": 6}, "refractive_index": {"mean": 1.513, "standard_error": 0.011, "cells": 4}, "static_dielectric_constant": {"mean": 4.784, "standard_error": 0.107, "cells": 4}, "tauc_gap_ev": {"mean": 6.474, "standard_error": 0.139, "cells": 4}, "mean_coordination": {"mean": 4.079, "standard_error": 0.026, "cells": 6}, "mean_bond_length_angstrom": {"mean": 1.681, "standard_error": 0.004, "cells": 6}, "formation_energy_ev_per_atom": {"mean": -3.004, "standard_error": 0.006, "cells": 6}, "reuss_lower_bound_on_youngs_modulus_gpa": 73.903, "neighbours": {"Al": {"O": {"number": 4.2, "median_distance_angstrom": 1.784}}, "O": {"Al": {"number": 0.862, "median_distance_angstrom": 1.784}, "Si": {"number": 1.387, "median_distance_angstrom": 1.616}}, "Si": {"O": {"number": 4.007, "median_distance_angstrom": 1.616}}}, "spectrum": {"note": "Near and below the gap it includes the defect states that so fast a quench leaves.", "photon_energy_ev": [5.5, 6.0, 6.5, 7.0, 7.5, 8.0, 8.5, 9.0, 9.5], "epsilon_2": [0.001, 0.007, 0.024, 0.081, 0.144, 0.265, 0.399, 0.601, 0.81]}, "notes_on_the_results": {"remarks": ["HSE06's highest filled and lowest empty levels at Γ, which may be a defect's, lie 5.69, 6.00, 5.40, 5.63 eV apart in the cells. It puts the six levels on each side of the gap 1.14 eV further apart, on average, than r²SCAN does.", "Tauc's line is fitted to the cells' mean r²SCAN spectrum of independent electrons, raised by that much, where α is 30,000 to 200,000 cm⁻¹. α first reaches 10,000 cm⁻¹ at 6.75 eV and 100,000 cm⁻¹ at 8.60 eV.", "The cells' own indices are 1.486, 1.507, 1.541, 1.519, and those cells' mean density is 2.406 g/cm³."]}, "run_times": ["melt and quench on the learned potential PET-MAD-S 1.6 (with VASP's single points, to correct its pressure), 5 runs (96 to 104 atoms): 5,794 to 7,646 s each on 4 vCPUs (AMD EPYC).", "r²SCAN+rVV10 relaxation in VASP, 6 runs (96 to 104 atoms): 206 to 444 s each on 16 vCPUs (AMD EPYC, Intel Xeon).", "r²SCAN response to a field in VASP, 4 runs (96 to 104 atoms): 847 to 1,836 s each on 16 vCPUs (AMD EPYC, Intel Xeon).", "r²SCAN+rVV10 force constants in VASP, 4 runs (96 to 104 atoms): 423 to 668 s each on 16 vCPUs (AMD EPYC, Intel Xeon).", "r²SCAN+rVV10 elastic constants in VASP, 6 runs (96 to 104 atoms): 647 to 1,533 s each on 16 vCPUs (AMD EPYC, Intel Xeon).", "HSE06 levels in VASP, 4 runs (96 to 104 atoms): 106 to 157 s each on 16 vCPUs (AMD EPYC, Intel Xeon).", "r²SCAN optical spectrum in VASP, 4 runs (96 to 104 atoms): 312 to 807 s each on 16 vCPUs (AMD EPYC, Intel Xeon).", "r²SCAN response to a field in VASP (again, by damped steps, as the Born charges had missed their sum rule), 2 runs (96 to 101 atoms): 926 to 1,454 s each on 16 vCPUs (AMD EPYC, Intel Xeon).", "melt and quench on the learned potential PET-MAD-S 1.6 (101 atoms): 3,654 s on 4 vCPUs (Intel Xeon)."]}